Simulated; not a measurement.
{"formula": "Cs2IBr8", "space_group": "P-1", "property": "relaxed structure and formation energy", "method": {"name": "r²SCAN+rVV10", "program": "dft"}, "notes": ["The values with spin–orbit coupling rest on a further run, with no atom moved. All the others leave it out.", "The hull is built from a list of measured and predicted phases of these elements, in the same method. Most of those were relaxed by a learned potential and then loosely by DFT, which in a few left the potential's cell as it was.", "The states at the Fermi level are averaged over about 0.1 eV.", "A label such as Br1 counts that element's sites, in the structure's order.", "The formation energy is relative to bcc Cs, solid I₂ and solid Br₂."], "caution": "Some of these results are doubtful; see the notes after them.", "values": {"formation_energy_eV_per_atom": -0.773, "energy_above_hull_meV_per_atom": 58, "cohesive_energy_eV_per_atom": 2.12, "band_gap_eV": 0.0, "states_at_fermi_level_per_eV_per_atom": 0.11, "unenhanced_sommerfeld_coefficient_mJ_per_K2_per_mol_of_atoms": 0.27, "density_g_per_cm3": 4.06, "volume_Å3_per_atom": 38.38, "magnetic_order": "none", "formation_energy_with_spin_orbit_eV_per_atom": -0.774, "band_gap_with_spin_orbit_eV": 0.0, "states_at_fermi_level_with_spin_orbit_per_eV_per_atom": 0.12, "dimensions_of_bonding": 3, "is_polar": false, "nearest_neighbours_Å": {"Br–Br": 2.61, "I–Br": 2.69, "Cs–Br": 3.56}, "neighbours": {"Cs": "10 Br at 3.56 to 4.22 Å [1 more Br at 4.51 Å]", "I": "4 Br (2 at 2.69 and 2 at 2.87 Å) [IBr₄ square]", "Br1": "1 I at 2.69 Å and 3 Cs (1 at 3.78, 1 at 3.90 and 1 at 3.91 Å)", "Br2": "1 Br at 2.68 Å, 1 I at 2.87 Å (Br–Br–I 166°) and 3 Cs (1 at 3.61, 1 at 3.67 and 1 at 3.97 Å)", "Br3": "2 Br at 2.61 and 2.68 Å (175° apart) and 2 Cs at 3.96 and 4.22 Å", "Br4": "2 Br at 2.61 and 2.72 Å (166° apart) and 2 Cs at 3.56 and 3.69 Å"}, "shortest_distances_of_other_pairs_Å": {"Cs–I": 4.7}, "lowest_mixture_of_other_formulas": [{"formula": "CsIBr4", "space_group": "C2/c", "share_of_atoms": 0.545, "formation_energy_eV_per_atom": -0.78, "structure_is_from": "Alexandria"}, {"formula": "CsBr4", "space_group": "P2_1/c", "share_of_atoms": 0.455, "formation_energy_eV_per_atom": -0.894, "structure_is_by_analogy": true}], "energy_above_that_mixture_meV_per_atom": 58}, "structure": {"cell": {"a": 7.322, "b": 8.631, "c": 9.109, "alpha": 90.87, "beta": 125.25, "gamma": 110.5}, "sites": [["Cs", "2i", 0.4692, 0.2644, 0.6827], ["I", "1a", 0, 0, 0], ["Br", "2i", 0.0433, 0.2843, 0.1671], ["Br", "2i", 0.1042, 0.8685, 0.3138], ["Br", "2i", 0.2773, 0.7325, 0.6016], ["Br", "2i", 0.4093, 0.5893, 0.8742]], "relaxed_in": "r²SCAN+rVV10", "before_relaxation": {"source": "a calculated one from the Alexandria database", "space_group": "P-1", "cell": {"a": 7.818, "b": 8.24, "c": 8.691, "alpha": 94.63, "beta": 111.12, "gamma": 94.28}, "sites": [["Cs", "2i", 0.3199, 0.2275, 0.608], ["I", "1a", 0, 0, 0], ["Br", "2i", 0.0944, 0.2999, 0.1738], ["Br", "2i", 0.1468, 0.8525, 0.3086], ["Br", "2i", 0.3116, 0.7258, 0.6021], ["Br", "2i", 0.4178, 0.5979, 0.8881]]}}, "notes_on_the_results": {"notes": ["DFT reaches this structure both by itself and after a learned potential has taken the relaxation's first steps. No distortion of lower symmetry was looked for, except any that an order of spins or orbitals brings, so the crystal may be unstable against one.", "The crystal's relaxation moved far from the starting structure.", "No lower state came from starting with parallel or opposed spins.", "In our runs, under 1% of the halogen-rich crystals that began from a measured structure were metals without moments. So the real crystal may distort, split its valences or take moments, and have a gap, though HSE06 seldom opened one in such a metal's own structure."], "on_the_method": {"known_error": "On compounds with a large volume per atom in our tests, it missed measured formation enthalpies by 0.06 eV per atom and volumes by 1.7% on average. Its competing phases and elements may have used any of our builds. Put on one zero, their energies agreed within 0.13 meV per atom in nine of ten, but about one magnetic run in fifty ended in another state."}}, "run_times": {"relaxation_and_ground_state": ["The learned potential PET-MAD, first guess at the structure, which DFT may not use (11 atoms): 21 s on 4 vCPUs (AMD EPYC).", "r²SCAN+rVV10 single point, 11 runs: from 7 s (11 atoms, 60 k-points, light settings) to 28 s (22 atoms, 24 k-points, spin-polarised, light settings) on 16 vCPUs (Intel Xeon), summing to 2.5 min.", "r²SCAN+rVV10 relaxation, 5 runs (11 atoms): from 7 s (36 k-points, 2 steps) to 65 s (36 k-points, 14 steps) on 16 vCPUs (Intel Xeon), summing to 3.2 min.", "r²SCAN+rVV10 single point with band energies (11 atoms, 144 k-points, bands at 301 k-points): 31 s on 16 vCPUs (Intel Xeon).", "r²SCAN+rVV10 single point with density of states (11 atoms, 48 k-points, 384-point k-mesh for the density of states): 13 s on 16 vCPUs (Intel Xeon).", "r²SCAN+rVV10+SOC single point with density of states (11 atoms, 48 k-points, 384-point k-mesh for the density of states): 56 s on 16 vCPUs (Intel Xeon).", "Together these used 2.0 vCPU-hours."]}}